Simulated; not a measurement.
{"formula": "CoSc7Cl12", "space_group": "R-3", "property": "surface energy and band edges", "of": {"face": "(1 0 -1 0)", "termination": "Cl, with Cl at 0.93 Å, half a plane of Sc2Cl2 at 1.65 Å, ScCl at 2.17 Å, Cl at 2.65 Å, ScCl at 3.06 Å and CoSc at 3.57 Å beneath it as cut"}, "method": {"name": "r²SCAN on a slab, with HSE06 for the band edges that are marked so", "program": "dft", "known_error": "In our tests on ten faces, ionisation energies were on average 0.4 eV off in HSE06 and 0.8 in r²SCAN, and up to 1.1 and 1.7 too low (MgO), and seven faces' affinities 0.3 and 0.4 eV off on average, and up to 0.9 and 1.2; the surface energy is untested."}, "notes": ["The cut isn't flat, but goes round some atoms.", "The cut breaks 6.5 Sc–Cl (2.76 Å) bonds per nm², for the two new faces together.", "The slab is bare and stoichiometric. A learned potential (PET-OMat) chose its cut and starting positions, from which r²SCAN relaxed it, with its middle held. A reconstruction may have been missed."], "caution": "Some of these results are doubtful; see the notes after them.", "values": {"surface_energy_J_per_m2": 0.23, "ionisation_energy_eV": 4.17, "electron_affinity_eV": 3.94, "ionisation_energy_hse06_eV": 4.25, "electron_affinity_hse06_eV": 3.6, "gap_at_face_eV": 0.23, "tensile_surface_stress_averaged_over_directions_N_per_m": -0.1, "outer_atoms_move_out_from_slab_middle_A": {"Cl": -0.07}}, "structure": {"cell": {"a": 13.233, "c": 9.245}, "sites": [["Co", "3a", 0, 0, 0], ["Sc", "3b", 0, 0, 0.5], ["Sc", "18f", 0.0433, 0.1657, 0.8555], ["Cl", "18f", 0.0215, 0.5857, 0.6557], ["Cl", "18f", 0.047, 0.17, 0.338]], "relaxed_in": "r²SCAN", "starting_structure": "a calculated one from the Materials Project", "slab": {"atoms": 100, "thickness_A": 19.1, "surface_cell": {"a": 9.25, "b": 13.23, "gamma": 90.0}}}, "ground_state": {"method": "r²SCAN", "program": "dft", "energy_above_hull_meV_per_atom": 0, "magnetic_order": "none"}, "notes_on_the_results": {"notes": ["The band edges in HSE06 rest on its gap for the crystal, of 0.65 eV. If this gap lies between the filled and the empty d levels of Co, HSE06 may overstate it, since in pyrite it sets such levels over 1 eV farther apart than GW does (Zhang and Jiang, 2021, Front. Chem. 9, 747972).", "The remaining notes are on the crystal's structure and ground state.", "In r²SCAN, a gap as narrow as this crystal's is often half the real one, or less."]}, "run_times": {"this_property": ["The learned potential PET-OMat, first guess at the structure, which DFT may not use (20 atoms): 15 s on 4 vCPUs (Intel Xeon).", "The learned potential PET-OMat, screening and relaxations of candidate slabs, 4 runs: from 87 s (at most 128 atoms, 1 face) to 7.3 min (at most 128 atoms, 15 faces) on 16 vCPUs (AMD EPYC), summing to 16 min.", "r²SCAN relaxation in a fixed cell, 7 runs (cell with vacuum): from 25 s (40 atoms, 9 k-points, 5 steps) to 4.2 min (120 atoms, 10 k-points, 5 steps) on 16 vCPUs, summing to 12 min.", "r²SCAN single point, 15 runs: from 12 s (40 atoms, 4 k-points, cell with vacuum) to 11 min (120 atoms, 21 k-points, cell with vacuum) on 16 vCPUs (AMD EPYC), summing to 30 min.", "r²SCAN single point with band energies, 3 runs (cell with vacuum): from 69 s (60 atoms, 16 k-points, bands at 17 k-points) to 5.5 min (120 atoms, 21 k-points, bands at 11 k-points) on 16 vCPUs (AMD EPYC), summing to 9.3 min.", "r²SCAN single point with band energies, 2 runs (20 atoms, bands at 1 k-point): 14 s (28 k-points) and 17 s (54 k-points) on 4 vCPUs (AMD EPYC).", "HSE06 single point with band energies, 2 runs (20 atoms, 28 k-points): 49 s (bands at 5 k-points) and 57 s (bands at 7 k-points) on 16 vCPUs (AMD EPYC).", "HSE06 single point (20 atoms, 28 k-points): 2.4 min on 16 vCPUs (AMD EPYC).", "HSE06 single point, 3 runs (cell with vacuum): from 58 s (40 atoms, 4 k-points) to 5.6 min (80 atoms, 3 k-points) on 16 vCPUs (AMD EPYC), summing to 9.6 min.", "Together these used 22 vCPU-hours.", "These runs were for 4 cuts of its faces together."]}}